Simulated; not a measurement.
{"formula": "SrCu2SiS4", "space_group": "I222", "property": "orbital make-up of the electronic states", "method": {"name": "r²SCAN, with Löwdin's projections of the states", "program": "our DFT code", "known_error": "In our tests on 61 crystals, our DFT code and VASP agreed within 0.05 eV on a centre and 1 point on a share nine times in ten, but another choice of orbitals often changes a share by 10 to 60% of itself, and typically moves a centre by 0.1 eV, or by 0.3 for an early metal's d and 0.7 for a metal's p."}, "notes": ["Our DFT code projects the states on free atoms' orbitals, made orthogonal by Löwdin's method, and our own script averages over energy, so counts and shares are approximate.", "A shell's centre is the mean energy of the middle 80% of its filled states, over all its element's atoms, and its marks are the means around their 10% and 90% points. Its count includes its share of the bonds, so a formally empty shell has one too.", "Energies are from the valence-band top, and states are counted down to −12 eV, or −17 for Si 3p and S 3p. A shell may have gaps between its marks, so its centre is a mean and needn't be a level. Weight in a distant band can pull a mark far out, and the centre too.", "The shares of the highest filled and the lowest empty state are means over any states that are degenerate with them. Those within 0.3 eV can differ, since a flatter band nearby can outweigh that state.", "The empty d shell of Sr is projected on for the shares, and not for the counts.", "The d shell of Sr is wide enough to take in part of the neighbours' states, so its weight in the filled states can be too high.", "The remaining notes are on the crystal's structure and ground state.", "r²SCAN puts Cu's and Ag's filled d levels too high, so such a compound's gap is typically 0.6 to 1.1 eV too narrow, and can close."], "caution": "Some of these results are doubtful; see the notes after them.", "structure": {"cell": {"a": 6.17, "b": 6.789, "c": 7.741}, "sites": [["Sr", "2a", 0, 0, 0], ["Cu", "4j", 0, 0.5, 0.179], ["Si", "2c", 0, 0, 0.5], ["S", "8k", 0.2008, 0.1801, 0.34]], "relaxed_in": "r²SCAN", "starting_structure": "a calculated one from the Alexandria database"}, "values": {"filled_shells": {"Cu 3d": {"electrons_per_atom": 9.8, "centre_eV": -2.4, "lower_mark_eV": -4.1, "upper_mark_eV": -1.6}, "Si 3p": {"electrons_per_atom": 2.2, "centre_eV": null, "lower_mark_eV": null, "upper_mark_eV": -4.2}, "S 3p": {"electrons_per_atom": 4.9, "centre_eV": -4.45, "lower_mark_eV": -7.0, "upper_mark_eV": -2.0}}, "shares_within_0.3_eV_of_the_valence_band_top_percent": {"Cu 3d": 46, "S 3p": 44, "Si 3p": 1, "the rest": 9}, "shares_within_0.3_eV_of_the_conduction_band_bottom_percent": {"Sr 4d": 37, "S 3p": 18, "Cu 3d": 3, "Si 3p": 1, "the rest": 42}, "shares_of_the_highest_filled_state_percent": {"S 3p": 48, "Cu 3d": 45, "the rest": 7}, "shares_of_the_lowest_empty_state_percent": {"Sr 4d": 39, "S 3p": 16, "Cu 3d": 4, "the rest": 42}}, "ground_state": {"method": "r²SCAN", "program": "our DFT code", "energy_above_hull_meV_per_atom": 39, "magnetic_order": "none"}, "notes_on_the_results": {"notes": ["Part of Si 3p lies far down, among the s bands, which pull its lower mark down to −14.4 eV, and can pull its centre too, which comes out at −8.66 eV, so neither is given as a value.", "The rest of the states lies in shells that aren't named, such as most elements' outer s, or in no orbital, as between the atoms. At the conduction-band bottom it is so large that the named shells are a poor description. Most metals' empty p shells aren't projected on, so their neighbours' counts and shares take in part of that weight."]}, "run_times": {"this_property": ["Our DFT code, r²SCAN single point with density of states, 2 runs (8 atoms, 6×6×6 k-mesh, 12×12×12 k-mesh for the density of states): 26 to 29 s each on 16 vCPUs (AMD EPYC).", "Of these, the runs added for the analysis of the shells (methods run: r²SCAN) used 6.9 vCPU-minutes.", "Of these, the runs added for the analysis of the band edges (methods run: r²SCAN) used 7.7 vCPU-minutes.", "A calculation may also rest on runs that weren't added for it."]}}